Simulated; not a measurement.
{"formula": "SrAl3Si", "space_group": "I4mm", "property": "electric field gradients and quadrupole couplings", "method": {"name": "r²SCAN", "program": "dft", "known_error": "In our tests on 74 crystals, 83 quadrupole couplings of various elements lay typically 10% from the measured ones, and within 25% four times in five, though small ones can be far off."}, "notes": ["The gradients are for atoms at rest. Vzz is the tensor's principal value of largest size. A coupling is the size of eQVzz/h, for the isotope's tabulated quadrupole moment Q (Stone, IAEA, INDC(NDS)-0833, 2021). A site's number counts its element's sites in the structure's order."], "caution": "Some of these results are doubtful; see the notes after them.", "structure": {"cell": {"a": 4.461, "c": 10.66}, "sites": [["Sr", "2a", 0, 0, 0], ["Al", "2a", 0, 0, 0.3785], ["Al", "4b", 0, 0.5, 0.2452], ["Si", "2a", 0, 0, 0.6186]], "relaxed_in": "r²SCAN", "starting_structure": "a calculated one from the Alexandria database"}, "values": {"sites": {"Sr": {"Vzz_1e21_V_per_m2": 0.33, "asymmetry": 0.0, "isotope": "87Sr", "quadrupole_coupling_size_MHz": 2.45, "highest_NQR_line_MHz": 0.408}, "Al1": {"Vzz_1e21_V_per_m2": 0.74, "asymmetry": 0.0, "Vzz_axis": "along c (towards a neighbouring Si)", "isotope": "27Al", "quadrupole_coupling_size_MHz": 2.64, "highest_NQR_line_MHz": 0.792}, "Al2": {"Vzz_1e21_V_per_m2": 1.49, "asymmetry": 0.97, "Vzz_axis": "at right angles to c", "isotope": "27Al", "quadrupole_coupling_size_MHz": 5.28, "highest_NQR_line_MHz": 1.4}, "Si": {"Vzz_1e21_V_per_m2": -0.01}}}, "ground_state": {"method": "r²SCAN", "program": "dft", "energy_above_hull_meV_per_atom": 51, "magnetic_order": "none"}, "notes_on_the_results": {"notes": ["By Löwdin's projections, Al1's p orbital along the axis of Vzz holds 0.72 electrons, and the two across it 0.81 each on average; Al2's p orbital along the axis of Vzz holds 0.59 electrons, and the two across it 0.72 each on average. These counts move charge from anions to cations, so they compare only between sites with like neighbours, and to about 0.03 electron. In our tests an imbalance of under 0.2 electron followed the gradient poorly.", "At Sr and Si, a coarser mesh of k-points may change the gradient by up to a quarter, or by 0.04 × 10²¹ V/m² where it is small.", "At Si the asymmetry comes out as 0.00. Only Vzz is given as a value, and it shows only that the gradient is near zero, since in a metal so small a one may be mostly the k-mesh's noise.", "Where the asymmetry is near 1, Vzz's sign and axis say little."]}, "run_times": {"this_property": ["r²SCAN single point with electric field gradients, 2 runs (5 atoms): 16 s (1,728 k-points) and 19 s (3,888 k-points) on 4 vCPUs (AMD EPYC).", "r²SCAN single point (5 atoms, 864 k-points): 11 s on 4 vCPUs (AMD EPYC).", "Together these used 3.1 vCPU-minutes."]}}